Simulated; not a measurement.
{"formula": "Ca3LaNi8", "space_group": "R3m", "property": "relaxed structure and formation energy", "method": {"name": "r²SCAN", "program": "dft", "known_error": "On magnetic metals in our tests, it missed measured formation enthalpies by 0.08 eV per atom and volumes by 2% on average. Its competing phases and elements may have used any of our builds. Put on one zero, their energies agreed within 0.13 meV per atom in nine of ten, but about one magnetic run in fifty ended in another state."}, "notes": ["A learned potential took the relaxation's first steps, and DFT finished it. No distortion of lower symmetry was looked for, except any that an order of spins or orbitals brings, so the crystal may be unstable against one.", "The hull is built from a list of measured and predicted phases of these elements, in the same method. Most of those were relaxed by a learned potential and then loosely by DFT, which in a few left the potential's cell as it was.", "In our tests the cohesive energies of 22 transition metals missed by 0.4 eV per atom on average, and a compound carries its elements' errors in proportion.", "The states at the Fermi level are averaged over about 0.1 eV.", "A label such as Ca1 counts that element's sites, in the structure's order.", "The formation energy is relative to fcc Ca, double hcp La and ferromagnetic fcc Ni.", "Our list of phases has no other structure of this formula, so none was compared."], "caution": "Some of these results are doubtful; see the notes after them.", "values": {"formation_energy_eV_per_atom": -0.16, "energy_above_hull_meV_per_atom": 15, "cohesive_energy_eV_per_atom": 4.11, "band_gap_eV": 0.0, "states_at_fermi_level_per_eV_per_atom": 0.98, "unenhanced_sommerfeld_coefficient_mJ_per_K2_per_mol_of_atoms": 2.3, "density_g_per_cm3": 6.59, "volume_Å3_per_atom": 15.31, "magnetic_order": "ferromagnetic", "kind_of_order_is_decided_in_this_method": false, "net_moment_μB_per_formula_unit": 0.77, "dimensions_of_bonding": 3, "is_polar": true, "nearest_neighbours_Å": {"Ni–Ni": 2.51, "Ca–Ni": 2.9, "La–Ni": 2.97}, "neighbours": {"Ca1": "12 Ni (6 at 2.94, 3 at 2.98 and 3 at 3.04 Å), 1 Ca at 3.06 Å and 3 La at 3.13 Å", "Ca2": "12 Ni (3 at 2.94, 3 at 2.96 and 6 at 2.98 Å) and 4 Ca (1 at 3.06 and 3 at 3.07 Å)", "Ca3": "12 Ni (3 at 2.90, 3 at 2.96 and 6 at 3.00 Å), 3 Ca at 3.07 Å and 1 La at 3.15 Å", "La": "12 Ni (6 at 2.97, 3 at 2.98 and 3 at 3.00 Å) and 4 Ca (3 at 3.13 and 1 at 3.15 Å)", "Ni1": "6 Ni (3 at 2.53 and 3 at 2.56 Å), 3 La at 2.98 Å and 3 Ca at 2.98 Å [icosahedron]", "Ni2": "6 Ni (3 at 2.51 and 3 at 2.53 Å) and 6 Ca at 2.96 Å [icosahedron]", "Ni3": "6 Ni at 2.52 to 2.56 Å, 4 Ca (1 at 2.94, 2 at 3.00 and 1 at 3.04 Å) and 2 La at 2.97 Å [icosahedron]", "Ni4": "6 Ni (1 at 2.51 and 5 at 2.53 Å), 5 Ca (1 at 2.90, 2 at 2.94 and 2 at 2.98 Å) and 1 La at 3.00 Å [icosahedron]"}, "lowest_mixture_of_other_formulas": [{"formula": "CaNi", "space_group": "R-3m", "share_of_atoms": 0.5, "formation_energy_eV_per_atom": -0.114, "structure_is_from": "Alexandria"}, {"formula": "LaNi5", "space_group": "P6/mmm", "share_of_atoms": 0.5, "formation_energy_eV_per_atom": -0.235, "structure_is_from": "the Materials Project"}], "energy_above_that_mixture_meV_per_atom": 15}, "structure": {"cell": {"a": 5.062, "c": 24.837}, "sites": [["Ca", "3a", 0, 0, 0], ["Ca", "3a", 0, 0, 0.1232], ["Ca", "3a", 0, 0, 0.4946], ["La", "3a", 0, 0, 0.6213], ["Ni", "3a", 0, 0, 0.3105], ["Ni", "3a", 0, 0, 0.8091], ["Ni", "9b", 0.166, 0.834, 0.8925], ["Ni", "9b", 0.1665, 0.8335, 0.3935]], "relaxed_in": "r²SCAN", "before_relaxation": {"source": "a calculated one from the Alexandria database", "space_group": "R3m", "cell": {"a": 5.117, "c": 25.072}, "sites": [["Ca", "3a", 0, 0, 0], ["Ca", "3a", 0, 0, 0.1231], ["Ca", "3a", 0, 0, 0.4944], ["La", "3a", 0, 0, 0.6212], ["Ni", "3a", 0, 0, 0.3102], ["Ni", "3a", 0, 0, 0.8091], ["Ni", "9b", 0.1659, 0.8341, 0.8926], ["Ni", "9b", 0.1668, 0.8332, 0.3931]]}}, "notes_on_the_results": {"notes": ["The relaxed crystal is itself among the listed phases, one from Alexandria.", "The magnetic order is undecided, since the lowest states are too close to rank with confidence. DFT often gives a metal weak moments that the real one lacks, so this one's may not be real."]}, "run_times": {"relaxation_and_ground_state": ["The learned potential PET-OMat, first guess at the structure, which DFT may not use (12 atoms): 7 s on 4 vCPUs (Intel Xeon).", "r²SCAN single point, 11 runs (12 atoms): from 13 s (196 k-points, light settings) to 39 s (196 k-points, spin-polarised, light settings) on 4 vCPUs (AMD EPYC), summing to 5.3 min.", "r²SCAN single point, 2 runs (12 atoms, spin-polarised): 23 s (196 k-points, light settings) and 41 s (500 k-points) on 16 vCPUs (AMD EPYC).", "r²SCAN relaxation (12 atoms, 242 k-points, spin-polarised, 4 steps): 32 s on 16 vCPUs (AMD EPYC).", "r²SCAN single point with band energies (12 atoms, 500 k-points, bands at 150 k-points, spin-polarised): 36 s on 16 vCPUs (AMD EPYC).", "Together these used 57 vCPU-minutes."]}}